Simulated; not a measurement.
{"material": "amorphous SiO₂/largely crystalline HfO₂ with an oxide layer of 75% Li and 25% Mo", "family": "dipole layers between amorphous silica and largely crystalline hafnia", "design": {"dopant": "Mo", "codopant": "Li", "share": 75}, "added_cations_1e14_per_cm2": {"Li": 5.44, "Mo": 1.81}, "method": "Learned potentials made this structure. NEP89 quenched the two films, and PET-MAD relaxed them, and then, with every mass set to 25 u, melted the middle of the stack at 5000 K, held it at 3200 K for 4.5 ps, cooled it to 1400 K in 9 ps and then to 100 K, and relaxed it. r²SCAN at 500 eV (PAW, Γ point, dipole correction) then relaxed it for up to 12 steps, towards 0.12 eV/Å. Atoms tagged 0 stayed where the potentials put them, and those tagged 2 moved as one body. The undoped stacks' and crystalline oxides' values were calculated beforehand in the DFT code, with the same PAW files. A threshold shift is the vacuum step of a blank, which is the same stack with a layer of HfO₂, less this stack's.", "check_against_measurements": "This method missed its check: for six elements, differences between mean shifts were 0.32 V off, where 0.25 was allowed and predicting no change gives 0.44. That supports a large change's direction, and not its size. The other quantities are unchecked. No measured shift was compared for Li. No measured shift was compared for Mo.", "limits": "There is no silicon channel, gate metal or fixed charge, and the layer was put at the interface by hand. The potentials have no explicit long-range electrostatics. PET-MAD's energies favour large dipoles more than r²SCAN's do, so it probably exaggerates differences between layers. The slab's free faces can set its gap. The melt's height is fixed by an assumed volume for each oxide, which the added thickness mostly repeats.", "note": "This is one small glass. Its step scatters from glass to glass by 0.6 to 1.2 V, depending on the layer, so only the mean of many is a prediction. A state's shares are as the DFT code divides it among the atoms, and another division would give other shares.", "zero_of_the_shifts": "The blank only adds HfO₂ to HfO₂, which should shift nothing, yet its vacuum step lies 0.26 ± 0.05 V from that of the stack with no layer, for an unknown cause. So the zero of these shifts is unsure by about that much, and those from the blank were mostly more negative than the measured ones.", "threshold_shift_of_all_cells_V": {"mean": -0.818, "standard_error": 0.082, "cells": 128, "mean_from_the_stack_with_no_layer": -0.553}, "r2SCAN": {"vacuum_step_hafnia_less_silica_eV": 0.981, "slab_gap_eV": 1.317, "highest_filled_state_shares": {"Si": 0.0, "O": 0.95, "Hf": 0.04, "Mo": 0.0, "Li": 0.0}, "lowest_empty_state_shares": {"Si": 0.02, "O": 0.4, "Hf": 0.0, "Mo": 0.57, "Li": 0.01}, "threshold_shift_V": -2.675, "largest_force_left_eV_per_angstrom": 0.101, "dopants": {"Li": {"effective_coordination_number": 3.2, "oxygen_bond_angstrom": 1.968, "share_of_its_oxygens_on_Si": 0.38, "share_of_its_oxygens_on_Hf": 0.52}, "Mo": {"effective_coordination_number": 3.8, "oxygen_bond_angstrom": 1.758, "share_of_its_oxygens_on_Si": 0.25, "share_of_its_oxygens_on_Hf": 0.25}}, "Si_O_Si_bridges": 43, "oxygens_on_one_Si": 10, "O_O_bonds": 0}, "structure_from_the_learned_potentials": {"cell_angstrom": [10.5, 10.5, 28.0], "elements": "Si O O O O O Si O O O O O Si Si O Si O O O Si O O O Si O Si Si Si O O Si Si O Si Si Si O O O Si Si O Si O O Si O O O O O Si O Si O O O O Si O Si O Si O O O O O O O O O O O O O O O Hf Hf O O O O O Hf Hf Hf Hf O O O O O O O Hf O Hf Hf O Hf O Hf Hf O O O O O Hf O O O O O O Hf O O O Hf O O Hf Hf O Hf O O Hf O Hf Hf O Hf O O O O O O Hf Hf O Mo O Li O O O Li Li Li O O O O Li Mo Li", "tags": "11011111001111111000010010000111011000100000100000101010101000101110011111122212122121211121221121222221222111211212211212111112221221221112221111111111111111111", "positions_angstrom": [[10.09, 2.509, 11.398], [8.655, 1.894, 11.937], [5.498, 1.942, 7.627], [3.133, 6.066, 10.474], [9.635, 9.694, 16.936], [3.429, 8.385, 9.395], [2.676, 6.969, 9.206], [8.68, 2.454, 14.963], [8.62, 5.064, 6.528], [3.021, 6.167, 7.834], [0.859, 2.045, 12.211], [7.445, 3.599, 10.447], [4.753, 8.822, 10.238], [7.18, 2.695, 11.792], [2.749, 3.919, 13.087], [0.318, 8.832, 16.182], [5.743, 5.523, 10.759], [2.45, 4.68, 5.625], [6.457, 4.384, 7.856], [3.416, 8.642, 6.089], [3.221, 0.674, 7.267], [8.074, 5.848, 9.206], [1.993, 8.897, 6.884], [6.089, 3.212, 6.805], [6.557, 7.07, 17.296], [8.752, 9.887, 7.15], [2.376, 6.126, 6.319], [6.188, 8.374, 7.64], [5.011, 3.895, 5.802], [3.829, 1.802, 9.776], [9.673, 5.345, 12.389], [4.354, 1.279, 11.255], [9.232, 0.253, 5.85], [7.324, 5.199, 10.572], [3.602, 4.89, 14.116], [0.744, 7.982, 7.411], [3.233, 3.182, 7.62], [9.786, 8.64, 7.322], [1.056, 7.415, 8.973], [7.53, 5.58, 7.644], [8.826, 3.444, 6.429], [0.48, 1.343, 7.468], [0.002, 1.269, 5.908], [3.533, 9.895, 5.058], [0.042, 6.714, 11.927], [3.462, 3.5, 6.021], [7.404, 2.807, 5.957], [4.726, 8.61, 7.022], [8.807, 0.345, 8.469], [3.287, 2.171, 5.114], [4.887, 7.812, 11.492], [3.953, 1.818, 8.169], [10.094, 4.147, 11.379], [2.821, 0.724, 5.661], [2.676, 5.539, 15.236], [9.991, 2.781, 5.501], [5.869, 1.785, 11.546], [9.069, 2.975, 7.971], [4.463, 6.241, 11.448], [6.768, 6.92, 7.221], [9.789, 1.638, 8.528], [0.836, 6.633, 6.481], [2.098, 2.438, 13.192], [7.237, 9.408, 6.976], [4.551, 10.206, 10.963], [10.385, 1.919, 9.948], [10.022, 5.075, 13.919], [3.229, 7.18, 5.408], [1.272, 0.677, 5.147], [8.221, 5.845, 11.782], [7.046, 3.665, 13.013], [6.036, 8.64, 9.242], [1.145, 5.465, 18.819], [1.601, 9.748, 15.99], [9.175, 3.669, 17.292], [10.191, 5.352, 22.893], [2.134, 5.358, 22.932], [7.702, 3.61, 21.124], [0.046, 3.56, 18.72], [0.986, 0.102, 22.512], [3.321, 1.517, 12.487], [10.228, 3.601, 20.935], [2.135, 8.851, 22.932], [3.82, 8.805, 19.322], [4.936, 5.364, 22.874], [7.756, 8.64, 17.715], [3.566, 8.856, 21.397], [5.15, 3.493, 18.75], [10.251, 3.551, 15.38], [1.146, 9.053, 18.891], [4.937, 1.863, 22.875], [6.755, 10.172, 16.782], [10.228, 7.104, 20.936], [4.977, 7.108, 20.915], [9.138, 1.802, 19.277], [3.846, 1.827, 19.346], [8.819, 5.359, 21.42], [3.913, 0.002, 17.296], [8.818, 1.859, 21.419], [0.986, 7.104, 22.514], [7.704, 7.111, 21.124], [6.227, 0.112, 22.507], [4.936, 8.861, 22.871], [10.388, 0.191, 18.85], [0.988, 3.603, 22.514], [2.448, 0.104, 21.114], [4.976, 3.607, 20.919], [0.969, 7.516, 16.939], [1.051, 3.979, 16.875], [3.793, 5.403, 19.234], [6.228, 3.61, 22.507], [7.641, 10.115, 14.071], [6.307, 1.775, 18.789], [7.376, 5.361, 22.937], [3.731, 3.628, 17.347], [2.45, 3.607, 21.117], [10.191, 8.86, 22.891], [5.124, 7.032, 18.82], [4.948, 4.287, 14.69], [2.138, 1.853, 22.932], [2.201, 8.347, 13.02], [6.228, 7.111, 22.504], [9.105, 5.386, 19.269], [6.296, 5.277, 19.056], [2.737, 8.916, 17.57], [7.735, 5.301, 17.609], [7.901, 5.198, 15.516], [3.568, 1.856, 21.4], [7.379, 1.863, 22.942], [7.7, 0.113, 21.125], [2.646, 5.249, 17.309], [7.376, 8.862, 22.938], [3.566, 5.358, 21.399], [5.167, 0.193, 18.843], [2.448, 7.106, 21.112], [8.818, 8.862, 21.418], [9.044, 8.837, 19.299], [6.521, 3.663, 17.102], [1.035, 1.734, 18.437], [4.975, 0.109, 20.918], [10.196, 1.853, 22.888], [10.226, 0.1, 20.933], [10.457, 7.079, 18.804], [6.782, 3.612, 15.048], [4.963, 9.377, 14.493], [6.229, 10.437, 15.036], [9.047, 7.019, 17.282], [9.938, 6.649, 9.947], [4.1, 6.043, 12.99], [10.23, 8.221, 14.703], [10.432, 9.578, 12.183], [4.104, 8.092, 13.494], [2.821, 1.856, 17.673], [9.154, 6.5, 15.334], [3.693, 7.149, 17.308], [6.316, 8.907, 19.054], [1.303, 2.394, 14.608], [5.831, 1.637, 14.854], [8.844, 1.035, 13.783], [0.505, 8.22, 13.0], [7.826, 2.264, 17.901]]}, "structure_after_r2SCAN": {"cell_angstrom": [10.5, 10.5, 28.0], "elements": "Si O O O O O Si O O O O O Si Si O Si O O O Si O O O Si O Si Si Si O O Si Si O Si Si Si O O O Si Si O Si O O Si O O O O O Si O Si O O O O Si O Si O Si O O O O O O O O O O O O O O O Hf Hf O O O O O Hf Hf Hf Hf O O O O O O O Hf O Hf Hf O Hf O Hf Hf O O O O O Hf O O O O O O Hf O O O Hf O O Hf Hf O Hf O O Hf O Hf Hf O Hf O O O O O O Hf Hf O Mo O Li O O O Li Li Li O O O O Li Mo Li", "tags": "11011111001111111000010010000111011000100000100000101010101000101110011111122212122121211121221121222221222111211212211212111112221221221112221111111111111111111", "positions_angstrom": [[10.17, 2.385, 11.353], [8.726, 1.709, 11.77], [5.498, 1.942, 7.627], [3.176, 6.002, 10.46], [10.068, 9.213, 16.952], [3.455, 8.347, 9.43], [2.688, 6.942, 9.229], [8.858, 1.996, 14.824], [8.62, 5.064, 6.528], [3.021, 6.167, 7.834], [0.903, 1.894, 12.192], [7.512, 3.513, 10.388], [4.807, 8.73, 10.269], [7.299, 2.59, 11.737], [2.852, 3.694, 13.027], [0.716, 8.332, 16.185], [5.812, 5.43, 10.692], [2.45, 4.68, 5.625], [6.457, 4.384, 7.856], [3.416, 8.642, 6.089], [3.221, 0.674, 7.267], [8.108, 5.814, 9.184], [1.993, 8.897, 6.884], [6.089, 3.212, 6.805], [6.936, 6.533, 17.278], [8.752, 9.887, 7.15], [2.376, 6.126, 6.319], [6.188, 8.374, 7.64], [5.011, 3.895, 5.802], [3.867, 1.738, 9.77], [9.788, 5.19, 12.329], [4.426, 1.196, 11.24], [9.232, 0.253, 5.85], [7.394, 5.109, 10.551], [3.832, 4.549, 14.04], [0.744, 7.982, 7.411], [3.233, 3.182, 7.62], [9.786, 8.64, 7.322], [1.072, 7.414, 8.97], [7.53, 5.58, 7.644], [8.826, 3.444, 6.429], [0.48, 1.343, 7.468], [0.002, 1.269, 5.908], [3.533, 9.895, 5.058], [0.143, 6.58, 11.848], [3.462, 3.5, 6.021], [7.404, 2.807, 5.957], [4.726, 8.61, 7.022], [8.807, 0.345, 8.469], [3.287, 2.171, 5.114], [4.951, 7.69, 11.48], [3.953, 1.818, 8.169], [10.159, 4.01, 11.284], [2.821, 0.724, 5.661], [3.022, 5.224, 15.226], [9.991, 2.781, 5.501], [5.905, 1.791, 11.538], [9.069, 2.975, 7.971], [4.536, 6.127, 11.421], [6.768, 6.92, 7.221], [9.789, 1.638, 8.528], [0.836, 6.633, 6.481], [2.163, 2.232, 13.183], [7.237, 9.408, 6.976], [4.713, 10.148, 10.925], [10.512, 1.849, 9.891], [10.222, 4.869, 13.813], [3.229, 7.18, 5.408], [1.272, 0.677, 5.147], [8.333, 5.742, 11.73], [7.343, 3.536, 12.984], [6.068, 8.573, 9.236], [1.53, 4.962, 18.87], [2.031, 9.174, 15.898], [9.396, 3.026, 17.327], [10.58, 4.827, 22.873], [2.523, 4.833, 22.912], [8.091, 3.085, 21.104], [0.376, 3.06, 18.69], [1.375, -0.422, 22.493], [3.362, 1.303, 12.449], [10.617, 3.077, 20.916], [2.524, 8.327, 22.912], [4.212, 8.28, 19.294], [5.324, 4.839, 22.854], [8.154, 8.131, 17.653], [3.955, 8.332, 21.378], [5.424, 3.014, 18.695], [10.26, 3.261, 15.392], [1.541, 8.554, 18.865], [5.326, 1.338, 22.856], [7.328, 9.547, 16.424], [10.617, 6.579, 20.916], [5.366, 6.584, 20.895], [9.504, 1.246, 19.266], [4.199, 1.332, 19.306], [9.208, 4.835, 21.4], [4.291, -0.522, 17.262], [9.207, 1.335, 21.4], [1.375, 6.58, 22.494], [8.093, 6.587, 21.104], [6.616, -0.413, 22.488], [5.324, 8.336, 22.852], [10.788, -0.31, 18.849], [1.376, 3.079, 22.495], [2.837, -0.421, 21.094], [5.365, 3.082, 20.899], [1.335, 6.999, 16.933], [1.185, 3.707, 16.808], [4.177, 4.887, 19.174], [6.617, 3.086, 22.487], [7.879, 9.75, 13.634], [6.625, 1.284, 18.59], [7.764, 4.837, 22.917], [3.94, 3.126, 17.31], [2.839, 3.082, 21.097], [10.58, 8.335, 22.872], [5.502, 6.516, 18.797], [5.17, 3.828, 14.49], [2.526, 1.328, 22.912], [2.383, 8.05, 12.987], [6.617, 6.587, 22.484], [9.485, 4.851, 19.226], [6.674, 4.752, 19.078], [3.133, 8.394, 17.562], [8.082, 4.777, 17.636], [8.427, 4.555, 15.532], [3.956, 1.332, 21.38], [7.767, 1.338, 22.922], [8.089, -0.412, 21.106], [2.929, 4.787, 17.282], [7.764, 8.338, 22.918], [3.955, 4.834, 21.38], [5.493, -0.28, 18.841], [2.836, 6.582, 21.093], [9.207, 8.338, 21.398], [9.426, 8.303, 19.262], [6.687, 3.322, 16.99], [1.389, 1.268, 18.37], [5.364, -0.415, 20.899], [10.584, 1.329, 22.868], [10.615, -0.425, 20.913], [10.824, 6.563, 18.802], [6.992, 3.127, 15.004], [5.312, 8.903, 14.392], [6.615, 9.968, 14.812], [9.412, 6.487, 17.251], [9.85, 6.741, 10.012], [4.275, 5.773, 12.951], [10.505, 7.792, 14.724], [10.634, 9.424, 12.339], [4.094, 7.594, 13.912], [3.174, 1.323, 17.602], [9.449, 6.078, 15.292], [4.076, 6.638, 17.283], [6.693, 8.477, 18.914], [1.41, 2.138, 14.588], [6.141, 1.183, 14.79], [9.171, 0.658, 13.553], [0.688, 7.976, 13.011], [8.246, 1.626, 17.904]]}, "run_times": ["melt and quench of 2 cells with the learned potential PET-MAD, 64 runs (161 atoms): 2,026 to 5,312 s each on 4 vCPUs (AMD EPYC, Intel Xeon).", "r²SCAN relaxation, 128 runs (161 atoms): 101 to 1,311 s each on 16 vCPUs (AMD EPYC, Intel Xeon).", "HSE06 single point, 4 runs (161 atoms): 416 to 1,036 s each on 16 vCPUs (AMD EPYC, Intel Xeon)."]}